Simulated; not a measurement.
{"formula": "Hf4C3S", "space_group": "R-3m", "property": "plasma frequency and Fermi velocity", "method": {"name": "r²SCAN", "program": "The DFT code and BoltzTraP2 26.3.1", "known_error": "In our tests on 28 metals, its plasma frequencies missed the measured ones by 13% in the median and were mostly too high, most of all in the magnets Fe and FeSn, at 1.7 and 2.6 times the measured."}, "notes": ["BoltzTraP2 interpolated the bands from 1456 irreducible k-points. The sums over the Fermi surface are at 300 K, without spin–orbit coupling. The plasma frequency is Drude's, unscreened. All electrons are taken to have one mean free path λ, which isn't calculated. Correlations that make electrons heavier are left out."], "structure": {"cell": {"a": 3.355, "c": 33.956}, "sites": [["Hf", "6c", 0, 0, 0.1117], ["Hf", "6c", 0, 0, 0.3705], ["C", "3a", 0, 0, 0], ["C", "6c", 0, 0, 0.2533], ["S", "3b", 0, 0, 0.5]], "relaxed_in": "r²SCAN", "starting_structure": "a calculated one, made by putting other elements into a structure from the Materials Project or the Crystallography Open Database and relaxing it with the learned potential PET-OMat"}, "values": {"plasma_frequency_eV": 3.44, "rms_fermi_velocity_1e5_m_per_s": 5.24, "resistivity_times_mean_free_path_1e-16_ohm_m2": 24.8, "lowest_plasma_frequency_eV": 1.91, "highest_plasma_frequency_eV": 3.99, "resistivity_times_mean_free_path_along_best_axis_1e-16_ohm_m2": 19.0, "resistivity_times_mean_free_path_along_worst_axis_1e-16_ohm_m2": 63.7}, "ground_state": {"method": "r²SCAN", "program": "dft", "energy_above_hull_meV_per_atom": 50, "magnetic_order": "none"}, "notes_on_the_results": {"notes": ["The plasma frequency is 3.99 eV in the ab plane and 1.91 along c, with a root mean square of 3.44. On their own k-mesh, these sums have 0.23 states per eV and atom at the Fermi level.", "The resistivity times λ is 19.0 × 10⁻¹⁶ Ω m² in the ab plane and 63.7 along c, with a harmonic mean of 24.8.", "The remaining notes are on the crystal's structure and ground state.", "Another structure of this formula, one from OQMD in space group P6_3/mmc, lies 36 meV per atom below the crystal."]}, "run_times": {"this_property": ["r²SCAN single point with band energies, 2 runs (8 atoms, 432 k-points): 13 s (bands at 88 k-points) and 17 s (bands at 198 k-points) on 4 vCPUs (AMD EPYC).", "r²SCAN single point with band energies, 5 runs (8 atoms, 432 k-points): from 7 s (bands at 320 k-points) to 20 s (bands at 1,456 k-points) on 16 vCPUs (AMD EPYC), summing to 64 s.", "BoltzTraP2, band interpolation and Boltzmann transport, 4 runs (8 atoms, 3 bands): from 6 s (88 irreducible k-points) to 12 s (1,456 irreducible k-points) on 4 vCPUs, summing to 30 s.", "Together these used 21 vCPU-minutes."]}}